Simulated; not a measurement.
{"material": "amorphous Ni₆₁Al₂₅Nb₉Ta₅", "nominal_atomic_percent": {"Al": 25.0, "Nb": 9.0, "Ni": 61.0, "Ta": 5.0}, "how_its_cells_were_made": "The learned potential PET-MAD-S 1.6 cooled 6 melts of about 100 atoms (starting temperature 2000 to 2300 K) at 22 to 25 K/ps, with its pressure corrected to DFT's, to 45% of their starting temperature, and then to 300 K in a few ps. VASP, in r²SCAN at one k-point, without spin, then relaxed each glass's atoms and volume at 0 K. So fast a quench leaves more disorder than a real glass has, and the composition may really crystallise or unmix.", "cell": "Number 5 of 6. One cell's values scatter about the glass's.", "atoms_in_the_cell": {"Al": 24, "Nb": 9, "Ni": 59, "Ta": 5}, "structure": {"method": "A learned potential's quench, relaxed in r²SCAN by VASP.", "cubic_cell_side_angstrom": 10.647, "positions_angstrom": {"Al": [[9.48, 10.42, 1.27], [0.04, 1.17, 8.59], [6.63, 1.65, 0.54], [2.1, 3.17, 2.2], [9.68, 4.61, 5.32], [0.07, 0.21, 6.21], [4.69, 3.09, 9.85], [0.21, 4.43, 0.87], [4.27, 8.05, 5.79], [4.27, 3.99, 3.68], [6.42, 7.67, 2.43], [3.45, 6.96, 10.2], [7.18, 5.31, 8.36], [8.81, 3.07, 9.04], [7.83, 9.73, 3.84], [0.63, 6.31, 8.15], [6.37, 1.52, 6.38], [5.63, 8.87, 10.63], [6.73, 10.36, 8.52], [3.99, 1.55, 7.67], [0.32, 8.69, 2.79], [2.84, 1.12, 0.62], [0.15, 1.94, 0.33], [2.64, 9.73, 2.2]], "Nb": [[2.88, 4.5, 8.23], [8.16, 5.53, 1.48], [1.59, 8.37, 6.36], [4.83, 9.71, 3.83], [8.86, 6.92, 3.92], [4.13, 9.33, 8.18], [8.73, 1.9, 4.96], [5.95, 1.45, 3.34], [5.03, 5.39, 1.26]], "Ni": [[3.26, 1.19, 3.19], [6.67, 2.06, 8.79], [1.26, 6.06, 10.3], [4.75, 0.02, 1.48], [3.57, 6.91, 7.77], [6.34, 3.47, 4.92], [6.49, 7.77, 4.94], [4.54, 6.56, 3.71], [6.5, 3.61, 2.22], [1.8, 2.02, 6.97], [9.33, 5.45, 9.98], [4.31, 1.74, 5.24], [3.37, 10.36, 6.01], [5.0, 5.46, 9.25], [6.83, 4.15, 10.4], [8.36, 3.81, 3.51], [1.73, 8.27, 8.97], [8.67, 0.78, 9.95], [8.74, 3.14, 0.84], [7.79, 3.41, 6.84], [0.53, 3.83, 9.11], [10.0, 6.98, 6.34], [8.24, 1.46, 2.44], [2.79, 6.12, 5.6], [10.24, 9.32, 8.08], [1.95, 10.49, 8.08], [7.74, 6.04, 6.14], [10.18, 2.69, 6.8], [2.86, 4.31, 0.24], [7.05, 10.06, 1.59], [6.12, 7.65, 7.68], [4.14, 7.98, 1.67], [4.78, 0.62, 9.75], [5.97, 9.85, 6.17], [8.54, 0.78, 7.38], [2.29, 2.2, 9.36], [1.11, 4.5, 6.53], [2.7, 8.08, 3.93], [7.96, 9.05, 10.02], [4.43, 2.66, 1.53], [9.47, 4.94, 7.61], [1.59, 10.21, 4.35], [10.31, 2.61, 2.74], [8.68, 7.23, 8.4], [5.36, 3.57, 7.49], [3.4, 3.72, 5.96], [1.68, 8.1, 0.85], [7.03, 6.78, 10.37], [8.63, 8.22, 1.71], [3.23, 9.51, 10.43], [10.0, 0.27, 3.74], [10.12, 8.91, 4.98], [0.73, 6.75, 4.35], [1.85, 4.45, 4.25], [6.69, 5.55, 3.76], [10.46, 4.89, 3.14], [1.02, 0.73, 2.14], [0.82, 10.3, 10.36], [10.48, 6.68, 1.66]], "Ta": [[1.31, 2.1, 4.58], [5.24, 5.58, 6.11], [10.15, 8.01, 10.3], [2.28, 6.09, 2.33], [8.22, 8.76, 6.55]]}}, "density": {"method": "The volume that VASP's r²SCAN gave after the learned potential's quench.", "known_error": "Against 31 measured amorphous metals it was 3% high on average, and its root-mean-square error in a change was 9%.", "g_per_cm3": 8.05}, "resistivity": {"method": "Calculated by the Kubo–Greenwood formula, in r²SCAN without spin, by our plane-wave PAW DFT code, at 500 eV on a shifted 3×3×3 mesh. The formula's delta function is broadened to a half-width of 0.1 eV at 1/e of its height. The conductivity is averaged over the axes. The structure is VASP's relaxed one, with no thermal motion, so the temperature enters only by the Fermi function. Spin–orbit coupling, localisation beyond the cell, and a real sample's impurities, voids and surfaces are left out.", "known_error": "It narrowly missed our bar on 93 measured amorphous metals with under 40% of Mn, Fe and Co. It was about 10% low on average, and the root-mean-square error of the logarithm was 26% (32% among films), against 53% for one constant. By a split made afterwards, the 71 that are based on transition metals give 21% against 28%, with 83% of clearly different pairs in the right order, where our bar is 85%. All ten that measure over 300 µΩ cm came out at 0.4 to 0.7 of that. Only one of the 93 held nitrogen, and none was a boride or phosphide of an early transition metal.", "cautions": ["Some of these results are doubtful; see the notes after them."], "at_300_k_microohm_cm": 159.0, "at_other_broadenings_microohm_cm": {"0.05 eV": 169.0, "0.2 eV": 162.0, "0.4 eV": 160.0}, "notes_on_the_results": {"cautions": ["In this cell, the program found no broadening at which the conductivity is level at 300 K.", "Among the checked alloys that were calculated at 100 to 200 µΩ cm, one constant did as well as this method (22%), so a small difference from another such alloy may not be real."]}}, "density_of_states": {"method": "Our sums over the same levels, in r²SCAN without spin, by our plane-wave PAW DFT code, each broadened by exp(−x²/s²) with s = 0.15 eV, and counting both spins.", "known_error": "It wasn't checked against measurements. A measured Sommerfeld coefficient is larger than the bare one, by the electrons' coupling to vibrations and spins.", "at_the_fermi_level_per_ev_and_atom": 0.61}, "run_times": ["r²SCAN ground state and Kubo–Greenwood sums in our DFT code (97 atoms): 183 s on 16 vCPUs (AMD EPYC)."]}